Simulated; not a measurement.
{"formula": "RuGe", "space_group": "P2_13", "property": "Raman spectrum", "method": {"name": "harmonic modes at Γ, from force constants, Born charges and Raman tensors by perturbation theory in r²SCAN, with Placzek's formula for a powder's areas at 532 nm and 300 K, off resonance", "program": "The DFT code, with our own scripts for the modes, their symmetries and their areas", "known_error": "In our tests on 40 insulators, half of 110 measured Raman lines were met within 1.4%, and nine in ten within 7%."}, "notes": ["Strongest means of largest area. Widths aren't calculated, and a narrow line may stand taller.", "Stability away from Γ wasn't calculated.", "The remaining notes are on the crystal's structure and ground state.", "In an intermetallic compound, boride, carbide or silicide of a transition metal, the gap in r²SCAN can be too wide as well as too narrow."], "caution": "Some of these results are doubtful; see the notes after them.", "structure": {"cell": {"a": 4.854}, "sites": [["Ru", "4a", 0.3727, 0.3727, 0.3727], ["Ge", "4a", 0.6639, 0.6639, 0.6639]], "relaxed_in": "r²SCAN", "starting_structure": "a calculated one from the Materials Project"}, "values": {"lines_allowed_by_symmetry": 9, "strongest_line_cm-1": null, "strongest_line_percent_of_area": null, "strongest_line_efficiency_1e-9_per_cm_per_sr": null, "total_efficiency_1e-9_per_cm_per_sr": null, "lines": [{"frequency_cm-1": 121, "symmetry": "E", "area_percent_of_strongest": null, "kinetic_energy_and_motion": "Ge 67%, Ru 33%"}, {"frequency_cm-1": 138, "symmetry": "T", "area_percent_of_strongest": null, "kinetic_energy_and_motion": "Ge 53%, Ru 47%"}, {"frequency_cm-1": 159, "symmetry": "A", "area_percent_of_strongest": null, "kinetic_energy_and_motion": "Ru 96%"}, {"frequency_cm-1": 188, "symmetry": "T", "area_percent_of_strongest": null, "kinetic_energy_and_motion": "Ge 87%"}, {"frequency_cm-1": 225, "symmetry": "T", "area_percent_of_strongest": null, "kinetic_energy_and_motion": "Ru 66%, Ge 34%; stretches Ru–Ge"}, {"frequency_cm-1": 228, "symmetry": "E", "area_percent_of_strongest": null, "kinetic_energy_and_motion": "Ru 67%, Ge 33%"}, {"frequency_cm-1": 248, "symmetry": "A", "area_percent_of_strongest": null, "kinetic_energy_and_motion": "Ge 96%; stretches Ru–Ge"}, {"frequency_cm-1": 250, "symmetry": "T", "area_percent_of_strongest": null, "kinetic_energy_and_motion": "Ru 89%"}, {"frequency_cm-1": 299, "symmetry": "T", "area_percent_of_strongest": null, "kinetic_energy_and_motion": "Ge 73%, Ru 27%; stretches Ru–Ge"}], "optical_modes_by_where_symmetry_allows_them": {"Raman": "2A + 2E", "Raman and infrared": "5T"}, "mean_electronic_permittivity": null}, "ground_state": {"method": "r²SCAN", "program": "dft", "energy_above_hull_meV_per_atom": 7, "magnetic_order": "none"}, "notes_on_the_results": {"notes": ["In r²SCAN the crystal has almost no gap, so any laser would be in resonance.", "In r²SCAN the least direct gap is only 0.29 eV, which is too small for us to rely on the response to a field.", "In r²SCAN the least direct gap is only 0.29 eV, which is too small for us to rely on a response of third order.", "The program's own bound on the numerical error of the Raman tensors, in r²SCAN, stayed over a quarter of their largest entry on the meshes that were tried. That happens where the bands are light and the gap is narrow, and here the gap on the k-mesh is about 0.2 eV. So the lines' areas, the permittivity and any longitudinal frequency are unsettled, and nothing that rests on them counts as a value.", "By the unsettled areas, the line of largest area, at 248 cm⁻¹ and of symmetry A, has an efficiency of 750062 × 10⁻⁹ per cm and steradian, and 47% of the area of all the transverse lines. Together, they have 1598020 in the same unit.", "The Raman tensors hadn't settled with the k-points and the real-space grids. The DFT code bounds their error by 72% of the largest entry, and a strength goes as their square.", "With a least direct gap of only 0.29 eV in r²SCAN, the Raman strengths are rough, and in our test a gap of 1.2 eV gave ZnO the wrong strongest line. They grow fast as a gap narrows, so any error in the gap shows in them, and a laser of 2.33 eV that is near the real gap, or above it, gives other strengths, by resonance.", "Polar modes are given at their transverse frequencies, with only the Raman area that is scattered near those. Their longitudinal and oblique waves scatter at other frequencies, up to 312 cm⁻¹, and are left out of the lines, the total and the shares.", "The remaining notes are on the crystal's structure and ground state.", "Learned potentials relaxed some other structures of this formula and put them higher, and DFT didn't calculate them, so one may still be lower."]}, "run_times": {"this_property": ["r²SCAN DFPT Γ-point phonons with their ground state (8 atoms, 432 k-points): 3.5 min on 16 vCPUs (AMD EPYC).", "r²SCAN DFPT Γ-point phonons, permittivity and Born charges with their ground state (8 atoms, 432 k-points, 432-point k-mesh for the field's response in a reduced basis): 3.0 min on 16 vCPUs (AMD EPYC).", "r²SCAN DFPT Raman tensors and χ⁽²⁾ with their ground state, 2 runs (8 atoms, 8×8×8 k-mesh for the field's response in a reduced basis): 5.7 min (5×5×5 k-mesh) and 6.9 min (7×7×7 k-mesh) on 16 vCPUs (AMD EPYC).", "Together these used 5.1 vCPU-hours."]}}